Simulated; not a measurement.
{"formula": "BAs", "crystal": "BAs", "space_group": "F-43m", "property": "how much a point defect lowers the lattice thermal conductivity", "of": {"defect": "F on As's site", "site": "4c (0.25, 0.25, 0.25)", "charge": 0, "unpaired_electrons": 0, "guest's_distance_from_that_site_in_r²SCAN_Å": 0.73, "masses_amu": {"F": 19.0, "As": 74.9}, "1e20_per_cm3_as_percent_of_the_atoms": 0.14}, "series": ["Defects on As's site in BAs, at a charge of 0, as scatterers of heat", "F on As's site in BAs, at each charge, as a scatterer of heat", "F on As's site in different crystals, at a charge of 0, as a scatterer of heat"], "method": {"programs": "VASP 6.6.1 for the forces, phono3py 4.13 for three-phonon scattering and the Boltzmann equation, FourPhonon 1.3 for four-phonon scattering, and our own scripts for the sum over the three lowest branches, isotope scattering (by Tamura's formula), relaxations, force constants and T-matrix", "steps": ["The defect's spin and starting structure were taken from a separate search of ours in VASP, among several structures. By that search's energies in r²SCAN, set against HSE06's band edges, this is its stable charge for Fermi levels from 0.64 to 1.13 eV above the valence-band top, in a gap of 1.83 eV.", "It was relaxed in r²SCAN in supercells of 64 and 216 sites, and from r²SCAN's structure in HSE06 and in PBEsol in 64, each at that method's own lattice constants. Since one k-point can distort a defect in the small supercell, r²SCAN relaxed it there with 4 symmetric ones, and the force that one alone then leaves was taken out of the other two methods' relaxations. Its distances and stretching constants are given for the large supercell in r²SCAN, and for the small one in the other two.", "In each of those, force constants were calculated for the guest and its first neighbours, and for any far-moved or spin-bearing atoms and their neighbours, by moves of ±0.02 Å, with symmetry used for equivalent atoms. In r²SCAN's small supercell that was done for the nearest 17 atoms, out to about the second neighbours, and every method takes the outer ones' part from there. HSE06 and PBEsol take the change from the small supercell to the large one from r²SCAN. Further out, to about 9 Å, the change in the force constants comes from the defect's strain and the pure crystal's third-order constants.", "Each phonon's rate of scattering is the T-matrix's, which holds to all orders for one defect in an endless crystal (after Mingo and others, 2010). It's averaged over the defect's orientations, multiplied by the concentration, and added to the phonon's other rates. A rate that is given for a frequency is a weighted mean over the phonons within about 12% of it, each scaled to it as the fourth power (or within about 20% and as the square, for the pure crystal's). So near a sharp resonance it can be far from the rate at that very frequency. Mass and bonds interfere, so their separate parts don't add up to the whole. A resonance here is a frequency at which one scattering channel's phase shift rises through an odd multiple of π/2, where that channel scatters as strongly as it can. It may be sharp or very broad, and is counted only if the shift goes on by at least 0.1π before it falls back. The shifts are found with the crystal's spectrum smoothed over about 0.2% of its highest frequency, so a resonance that needs a sharper feature of that spectrum, such as a flat band's edge, isn't counted. In 200 tests on coarser grids of frequencies and wavevectors, 96% gave the same result within 3%. In the others the lowest resonance moved by up to 60%, or was found on only one grid.", "The pure crystal was relaxed in each method, at 0 K and with no thermal expansion. HSE06's was relaxed in r²SCAN with the hybrid's change in the forces and stress added, as found in a supercell of 64 atoms.", "Its harmonic force constants come from moving each atom by ±0.02 Å, in r²SCAN in a supercell of 216 atoms. HSE06's and PBEsol's are those, plus the method's own difference from r²SCAN in 64 atoms. Each supercell has one k-point, away from Γ, and a cutoff of 420 eV. The dipoles' long-range part has VASP's Born charges in PBEsol, and the electronic permittivity in r²SCAN from our DFT code.", "Its third- and fourth-order constants were fitted to the forces in small, randomly shaken supercells, in r²SCAN and in PBEsol. HSE06 has no fit of its own. It takes r²SCAN's, with the third order multiplied by 1.04, the ratio of the two methods' cubic forces in one shaken supercell.", "The conductivity is the lattice's alone, with three-phonon, four-phonon and natural isotope scattering, and is a mean over directions unless one is named. Relaxation times were summed over a mesh of 29,791 wavevectors, except in the three lowest branches, which our own script summed over 6,000 distinct ones that crowd towards Γ. There the three- and four-phonon rates are interpolated, with the three-phonon ones near Γ calculated on meshes two and four times as fine. For longer waves than were calculated, both are taken to fall as the square of the frequency. What the full solution of the Boltzmann equation adds to the relaxation times' result was taken from a mesh of 9,261 wavevectors, and the tunnelling between branches was added."], "known_error": "This method missed our pass mark against measurements at 300 K. For 11 impurities that give few free carriers, r²SCAN's added thermal resistivity is typically off by a factor of 1.6, either way, where the mark was 1.5. The worst three are off by 2.5 to 3, and the conductivity itself typically by 22%. Of 21 pairs of their samples that differ clearly, 15 are in the right order. A twelfth impurity gave no result. The change in the force constants is cut off beyond the nearest atoms, in every method alike. Against r²SCAN's own forces for a frozen sound wave, on ten dopants, that put the bonds' part of the scattering off by about 10% in the middle of the acoustic band, and by a typical factor of 1.5 (2.7 at worst) at the lowest frequencies tested, either way. Against published calculations of 12 defects, r²SCAN's added resistivity is within 40% for nine. For three shallow dopants it's about two to four times smaller than theirs, which we haven't explained."}, "results": {"r²SCAN": {"mean_conductivity_at_300_K_W_per_m_K": {"pure": 1450, "1e17 per cm³": 1390, "1e18 per cm³": 1060, "1e19 per cm³": 372, "1e20 per cm³": 91.7, "1e21 per cm³": 27.9}, "defects_per_cm3_that_lower_it_by": {"a tenth": 3e+17, "half": 3e+18}, "with_1e20_defects_per_cm3": {"fall_at_300_K_percent": 94, "added_thermal_resistivity_at_300_K_m_K_per_kW": 10, "conductivity_at_300_K_with_part_of_the_scattering_W_per_m_K": {"the change of mass alone": 230, "the change of the bonds alone": 87.3}, "other_conductivities_W_per_m_K": {"at 200 K": {"pure": 2620, "with_defects": 124}, "at 400 K": {"pure": 882, "with_defects": 77.2}, "at 600 K": {"pure": 435, "with_defects": 62.6}, "with boundaries that limit free paths to 20 nm, at 300 K": {"pure": 24.7, "with_defects": 15.8}, "with boundaries that limit free paths to 100 nm, at 300 K": {"pure": 111, "with_defects": 33.1}, "with boundaries that limit free paths to 1000 nm, at 300 K": {"pure": 617, "with_defects": 52.5}}, "below_which_half_of_the_heat_is_carried_by_relaxation_times_at_300_K": {"frequency_THz": {"pure": 5.7}, "free_path_nm": {"pure": 870}}, "mean_scattering_rates_of_phonons_at_300_K_per_ns": {"1.5 THz": {"by_the_defects": 1.4, "by_their_mass_alone": 0.12, "by_their_bonds_alone": 2.7, "in_the_pure_crystal": 3.8}, "2 THz": {"by_the_defects": 5.3, "by_their_mass_alone": 0.36, "by_their_bonds_alone": 260, "in_the_pure_crystal": 7.9}, "3 THz": {"by_the_defects": 89, "by_their_mass_alone": 1.8, "by_their_bonds_alone": 41, "in_the_pure_crystal": 8.1}, "4 THz": {"by_the_defects": 100, "by_their_mass_alone": 6.1, "by_their_bonds_alone": 97, "in_the_pure_crystal": 4.7}, "6 THz": {"by_the_defects": 90, "by_their_mass_alone": 36, "by_their_bonds_alone": 81, "in_the_pure_crystal": 3.8}, "8 THz": {"by_the_defects": 91, "by_their_mass_alone": 58, "by_their_bonds_alone": 83, "in_the_pure_crystal": 9.2}}}, "lowest_resonance": {"frequency_THz": 3.4}, "the_guest's_neighbours": [{"to": "1 B", "distance_Å": 1.41, "stretching_constant_eV_per_Å2": 19.1}, {"to": "3 B", "distance_Å": 2.63, "stretching_constant_eV_per_Å2": 0.5}], "As's_neighbours_in_the_pure_crystal": [{"to": "4 B", "distance_Å": 2.07, "stretching_constant_eV_per_Å2": 8.2}], "principal_stiffnesses_against_moving_that_atom_alone_eV_per_Å2": {"F": [2.9, 2.9, 24.1], "As in the pure crystal": [20.2, 20.2, 20.2]}}, "HSE06": {"mean_conductivity_at_300_K_W_per_m_K": {"pure": 1620, "1e17 per cm³": 1550, "1e18 per cm³": 1160, "1e19 per cm³": 388, "1e20 per cm³": 94.3, "1e21 per cm³": 28.2}, "defects_per_cm3_that_lower_it_by": {"a tenth": 2.7e+17, "half": 2.7e+18}, "with_1e20_defects_per_cm3": {"fall_at_300_K_percent": 94, "added_thermal_resistivity_at_300_K_m_K_per_kW": 10, "conductivity_at_300_K_with_part_of_the_scattering_W_per_m_K": {"the change of mass alone": 244, "the change of the bonds alone": 89.6}, "other_conductivities_W_per_m_K": {"at 200 K": {"pure": 2810, "with_defects": 128}, "at 400 K": {"pure": 1010, "with_defects": 79.3}, "at 600 K": {"pure": 505, "with_defects": 64.6}, "with boundaries that limit free paths to 20 nm, at 300 K": {"pure": 25.3, "with_defects": 16.1}, "with boundaries that limit free paths to 100 nm, at 300 K": {"pure": 114, "with_defects": 33.6}, "with boundaries that limit free paths to 1000 nm, at 300 K": {"pure": 657, "with_defects": 53.4}}, "below_which_half_of_the_heat_is_carried_by_relaxation_times_at_300_K": {"frequency_THz": {"pure": 5.8}, "free_path_nm": {"pure": 960}}, "mean_scattering_rates_of_phonons_at_300_K_per_ns": {"1.5 THz": {"by_the_defects": 1.4, "by_their_mass_alone": 0.11, "by_their_bonds_alone": 2.9, "in_the_pure_crystal": 3.2}, "2 THz": {"by_the_defects": 5.6, "by_their_mass_alone": 0.35, "by_their_bonds_alone": 280, "in_the_pure_crystal": 6.8}, "3 THz": {"by_the_defects": 100, "by_their_mass_alone": 1.7, "by_their_bonds_alone": 40, "in_the_pure_crystal": 7.6}, "4 THz": {"by_the_defects": 100, "by_their_mass_alone": 5.8, "by_their_bonds_alone": 98, "in_the_pure_crystal": 4.7}, "6 THz": {"by_the_defects": 91, "by_their_mass_alone": 35, "by_their_bonds_alone": 83, "in_the_pure_crystal": 3.5}, "8 THz": {"by_the_defects": 98, "by_their_mass_alone": 62, "by_their_bonds_alone": 88, "in_the_pure_crystal": 8.4}}}, "lowest_resonance": {"frequency_THz": 3.4}, "the_guest's_neighbours": [{"to": "1 B", "distance_Å": 1.41, "stretching_constant_eV_per_Å2": 20.4}, {"to": "3 B", "distance_Å": 2.6, "stretching_constant_eV_per_Å2": 0.4}], "As's_neighbours_in_the_pure_crystal": [{"to": "4 B", "distance_Å": 2.06, "stretching_constant_eV_per_Å2": 8.9}], "principal_stiffnesses_against_moving_that_atom_alone_eV_per_Å2": {"F": [2.9, 2.9, 25.4], "As in the pure crystal": [21.1, 21.1, 21.1]}}, "PBEsol": {"mean_conductivity_at_300_K_W_per_m_K": {"pure": 1250, "1e17 per cm³": 1210, "1e18 per cm³": 949, "1e19 per cm³": 352, "1e20 per cm³": 91.4, "1e21 per cm³": 27.8}, "defects_per_cm3_that_lower_it_by": {"a tenth": 3.4e+17, "half": 3.4e+18}, "with_1e20_defects_per_cm3": {"fall_at_300_K_percent": 93, "added_thermal_resistivity_at_300_K_m_K_per_kW": 10, "conductivity_at_300_K_with_part_of_the_scattering_W_per_m_K": {"the change of mass alone": 225, "the change of the bonds alone": 86.8}, "other_conductivities_W_per_m_K": {"at 200 K": {"pure": 2250, "with_defects": 125}, "at 400 K": {"pure": 770, "with_defects": 76.2}, "at 600 K": {"pure": 382, "with_defects": 61.0}, "with boundaries that limit free paths to 20 nm, at 300 K": {"pure": 24.3, "with_defects": 15.3}, "with boundaries that limit free paths to 100 nm, at 300 K": {"pure": 108, "with_defects": 31.8}, "with boundaries that limit free paths to 1000 nm, at 300 K": {"pure": 569, "with_defects": 50.9}}, "below_which_half_of_the_heat_is_carried_by_relaxation_times_at_300_K": {"frequency_THz": {"pure": 5.4}, "free_path_nm": {"pure": 840}}, "mean_scattering_rates_of_phonons_at_300_K_per_ns": {"1.5 THz": {"by_the_defects": 1.5, "by_their_mass_alone": 0.13, "by_their_bonds_alone": 2.6, "in_the_pure_crystal": 3.5}, "2 THz": {"by_the_defects": 5.8, "by_their_mass_alone": 0.4, "by_their_bonds_alone": 200, "in_the_pure_crystal": 7.3}, "3 THz": {"by_the_defects": 79, "by_their_mass_alone": 2.0, "by_their_bonds_alone": 57, "in_the_pure_crystal": 6.9}, "4 THz": {"by_the_defects": 110, "by_their_mass_alone": 7.8, "by_their_bonds_alone": 89, "in_the_pure_crystal": 4.9}, "6 THz": {"by_the_defects": 95, "by_their_mass_alone": 46, "by_their_bonds_alone": 86, "in_the_pure_crystal": 4.0}, "8 THz": {"by_the_defects": 82, "by_their_mass_alone": 51, "by_their_bonds_alone": 72, "in_the_pure_crystal": 11}}}, "lowest_resonance": {"frequency_THz": 3.5}, "the_guest's_neighbours": [{"to": "1 B", "distance_Å": 1.42, "stretching_constant_eV_per_Å2": 17.8}, {"to": "3 B", "distance_Å": 2.58, "stretching_constant_eV_per_Å2": 0.1}], "As's_neighbours_in_the_pure_crystal": [{"to": "4 B", "distance_Å": 2.07, "stretching_constant_eV_per_Å2": 8.4}], "principal_stiffnesses_against_moving_that_atom_alone_eV_per_Å2": {"F": [2.8, 2.8, 22.1], "As in the pure crystal": [19.5, 19.5, 19.5]}}}, "agreement": "At 300 K, 1e20 of these defects per cm³ lower the mean conductivity by 94% in r²SCAN, 94% in HSE06 and 93% in PBEsol. So the methods agree closely on the added resistivity, whose largest value is 1.02 times the smallest. Beside that of the As that it replaces, the guest's mean stiffness is 51% lower in r²SCAN, 51% lower in HSE06 and 53% lower in PBEsol. In every method the change of the bonds alone scatters more than that of mass. The lowest resonance is at 3.4 THz in r²SCAN, 3.4 THz in HSE06 and 3.5 THz in PBEsol.", "structure": {"host": {"cell_in_Å": {"r²SCAN": {"a": 4.787}, "HSE06": {"a": 4.768}, "PBEsol": {"a": 4.778}}, "sites_in_r²SCAN": [["B", "4a", 0.0, 0.0, 0.0], ["As", "4c", 0.25, 0.25, 0.25]], "starting_structure": "a measured one from the Crystallography Open Database"}, "the_guest's_place_in_r²SCAN_as_fractions_of_the_cell": [0.339, 0.163, 0.337], "nearby_atoms_in_r²SCAN_in_Å_from_the_guest_with_x_along_a_and_y_in_the_plane_of_a_and_b": [["F", 0.0, 0.0, 0.0], ["B", 0.81, -0.82, 0.82], ["B", -1.76, -0.88, -1.75], ["B", 0.88, 1.75, -1.75], ["B", -1.76, 1.75, 0.88], ["As", 1.99, 0.41, 2.0], ["As", 1.99, -2.0, -0.41], ["As", -0.41, -2.0, 2.0], ["As", 1.95, 2.8, -0.41], ["As", -0.42, -1.96, -2.8], ["As", 1.95, 0.41, -2.8], ["As", -0.42, 2.8, 1.96], ["As", -2.81, -1.96, -0.41], ["As", -2.81, 0.41, 1.96], ["B", 3.16, 1.61, 0.78], ["B", 3.16, -0.78, -1.61], ["B", -1.61, -3.17, 0.78], ["B", 0.78, -3.17, -1.61], ["B", -1.61, -0.78, 3.17], ["B", 0.78, 1.61, 3.17]]}, "notes": {"on all the methods": ["These values are for this defect alone, spread at random, with no clusters or precipitates. The higher concentrations may be far more than the crystal can dissolve.", "In r²SCAN the guest has moved 0.7 Å off the site of the As that it replaces, so it isn't a plain substitution.", "Spin–orbit coupling is left out.", "In r²SCAN, the added resistivity at 1e20 per cm³ changes by 6% without the finest mesh of wavevectors, by relaxation times, and by 3.1% if the second neighbours' own force constants come from the strain alone.", "In the small supercell, one k-point leaves a force of up to 0.12 eV/Å in r²SCAN on the structure that was relaxed with several. So the defect feels its periodic images strongly there, and the other methods' differences from r²SCAN are less sure.", "The pure crystal's own force constants and scattering rates were calculated once beforehand, in 80 core-hours, which the runs below leave out."], "on PBEsol": ["Left free, it lost some of the symmetry of r²SCAN's structure in the small supercell, but gained under 1 meV by that. The single k-point lacks that symmetry too and is the likely cause, so it was relaxed again with the symmetry held, and that is the structure used."]}, "run_times": ["r²SCAN relaxation in VASP, 2 runs (64 to 216 atoms): 199 to 809 s each on 32 vCPUs (AMD EPYC).", "r²SCAN relaxation in VASP (64 atoms): 59 s on 16 vCPUs (Intel Xeon).", "r²SCAN force constants in VASP (64 atoms): 886 s on 16 vCPUs (AMD EPYC).", "the change in the force constants, and the supercell's stability, 4 runs: 2 s each on 4 vCPUs (AMD EPYC, Intel Xeon).", "r²SCAN force constants in VASP, 2 runs (216 atoms): 961 to 2,377 s each on 32 vCPUs (AMD EPYC, Intel Xeon).", "the change in the force constants, matched between the supercells, 3 runs: 1 to 2 s each on 4 vCPUs (Intel Xeon).", "the T-matrix, and the Boltzmann equation in phono3py, 3 runs: 272 to 330 s each on 16 vCPUs (AMD EPYC, Intel Xeon).", "the scattering's phase shifts, for any resonances, 3 runs: 80 to 98 s each on 16 vCPUs (AMD EPYC, Intel Xeon).", "HSE06 relaxation in VASP (64 atoms): 337 s on 16 vCPUs (AMD EPYC).", "HSE06 force constants in VASP (64 atoms): 1,245 s on 16 vCPUs (Intel Xeon).", "PBEsol relaxation in VASP, 2 runs (64 atoms): 62 to 94 s each on 16 vCPUs (AMD EPYC, Intel Xeon).", "PBEsol force constants in VASP (64 atoms): 206 s on 16 vCPUs (AMD EPYC)."]}